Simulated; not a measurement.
{"step": "C2H4* → 2 CH2*", "face": "γ-TiAl(110)", "about": "Part of a network of reactions for the thermal atomic layer deposition of TiAl on itself. The slab was cut from the crystal at rev-vdW-DF2's lattice (a = 2.808, c = 4.064 Å), and is 8.4 Å thick, with its lowest 57% of atoms held and Al outermost. Its indices are those of the usual four-atom cell, whose a is √2 times that one. In rev-vdW-DF2 it had the lowest surface energy, by only 1 to 3%, of 8 endings of 5 low-index faces that aren't polar, each in its smallest cell, at chemical potentials midway between those of the film's equilibria with its two neighbouring solids. In rev-vdW-DF2's tests of this slab with Cl, CO and an adatom, a finer k-mesh than the energies' moved an energy of adsorption by up to 0.02 eV (1.3%), a wider cell (where the site was the same) by 0.02 eV (1.4%), and more held layers by 0.09 eV (6.0%), where the percentages are of those energies' mean size. The film is taken to be this form of the crystal, though it may grow in another, or be amorphous. The clean slab has no moment in rev-vdW-DF2, but r²SCAN+rVV10 has a magnetic state that is 5 meV an atom lower, which isn't used.", "method": "Plane-wave PAW DFT in our DFT code. rev-vdW-DF2 made the structures and vibrations, from starts that learned potentials proposed, and r²SCAN+rVV10, optB88-vdW and RPBE are single points on those structures. optB88-vdW is close kin to rev-vdW-DF2, so their agreement shows little, and RPBE has no dispersion, so it binds large fragments too weakly. A star marks what is adsorbed. Each fragment is alone in its cell on a clean face, where a film that grows is crowded and rough. Energies are electronic, with no zero-point energy unless they say so. The slab is Al48Ti36, with its lowest 48 atoms held, in a cell of 1.37 nm² by 25 Å, with a dipole correction. Its k-mesh is 2×2 shifted for structures and 3×3 for energies, which are extrapolated from a Gaussian smearing of 0.2 eV. Each energy had a search for lower electronic states. rev-vdW-DF2's also tested for a magnet, and the other methods have spin only where it found one. Wavenumbers are with the slab held still, so by the reduced mass the stretch of a bond to one of its atoms is too low, by up to about half where that atom is much the lighter. Reactants and products are each at their lowest found, and apart, from runs that aren't among those timed here. Free molecules and solids were relaxed in rev-vdW-DF2 too, in cells and meshes of their own, and each method has one cutoff for them and the slab. Atoms count as bonded within 1.22 times the sum of their covalent radii plus 0.1 Å, and hollows of different stacking aren't told apart.", "search": "The learned potential PET-MAD began 18 scans and 40 guesses with the bonds half made, and refined the lowest, which it also tried at 24 other places. Another learned potential climbed from 32 copies of the lowest tops. DFT tried 2 of the lowest paths, and a lower one may exist. Moves between sites and conformers are taken to be faster than the step. One calculator jumped between all these structures, which is the likely cause of any warning on its trajectory's energy.", "known_errors": ["Against 15 barriers of small molecules on Ru, Rh, Ir and NiAl, derived from measurements (three are those of functionals that match molecular beams, one of them RPBE), the mean absolute error was 0.41 eV (46% of the mean size) in rev-vdW-DF2, 0.50 (55%) in r²SCAN+rVV10, 0.35 (39%) in optB88-vdW and 0.16 (18%) in RPBE. On average rev-vdW-DF2 put the 7 from the gas 0.56 eV (77%) too low, the 5 splittings on the surface 0.29 eV (31%) too low and the 3 recombinations 0.28 eV (22%) too high. In rev-vdW-DF2, 29 differences between them of over 0.2 eV (0.87 on average) were 58% off, and 86% had the right sign. So rev-vdW-DF2 missed our pass mark (0.2 eV and 25%, with differences under 50% off and 85% right in sign). RPBE met it. Trends between faces are barely tested. No measured case had a halogen, a precursor or a large ligand, or was on Mo or a silicide.", "A random 162 steps were searched again on PET-MAD alone, about three times as hard and from another seed. In rev-vdW-DF2 its top was over 0.1 eV lower (about 14% of a typical barrier) in 24, and that much higher in 11. Only 10 of the lower ones were converged saddles that lead to the products, and those were at most 0.5 eV lower.", "As a test of the program alone, VASP made r²SCAN+rVV10 single points on the same structures for 1099 steps of smaller fragments without spin. Its barriers differed from our DFT code's by a mean 0.004 eV (0.6% of their mean size), and by at most 0.03."], "outcome": "The top is a saddle that was converged on DFT's forces, with a negative curvature along its mode. DFT relaxations from its two sides gave the structures before and after it. Those could stop at 0.05 eV/Å, so either may be a shelf and no true minimum.", "top_above_the_reactants_eV": {"rev-vdW-DF2": 0.91, "r²SCAN+rVV10": 0.98, "optB88-vdW": 0.87, "RPBE": 0.88, "range": "0.11 eV, 12% of their mean size (0.11 eV without RPBE)"}, "top_above_the_free_molecule_eV": {"rev-vdW-DF2": 0.61, "r²SCAN+rVV10": 0.56, "optB88-vdW": 0.64, "RPBE": 1.4, "range": "0.84 eV, 105% of their mean size (0.08 eV without RPBE)", "signs": "agree"}, "reaction_energy_eV": {"rev-vdW-DF2": -1.06, "r²SCAN+rVV10": -1.14, "optB88-vdW": -1.07, "RPBE": -0.92, "range": "0.22 eV, 21% of their mean size (0.08 eV without RPBE)", "signs": "agree"}, "rates": {"about": "By transition-state theory, at kT/h over the highest in free energy of the top and the two sides, with no tunnelling, diffusion or count of equivalent paths. Where two fragments meet, a constant is per site, and is to be multiplied by both coverages. The adsorbate's atoms vibrate harmonically on a rigid slab, with imaginary modes and those under 50 cm⁻¹ raised to that, which understates the entropy of what is loosely bound.", "°C": [200, 300, 400], "forward": {"rev-vdW-DF2_zero_point_change_to_the_top_eV": -0.06, "rev-vdW-DF2_prefactor_over_the_top_at_300_°C_per_s": "8.3e+12", "log10_rate_constant_per_s": {"rev-vdW-DF2": [3.8, 5.4, 6.6], "r²SCAN+rVV10": [3.1, 4.9, 6.1], "optB88-vdW": [4.2, 5.8, 6.9], "RPBE": [4.1, 5.7, 6.9], "range": [1.1, 0.9, 0.8], "range_without_RPBE": [1.1, 0.9, 0.8]}}, "backward": {"rev-vdW-DF2_zero_point_change_to_the_top_eV": 0.06, "rev-vdW-DF2_prefactor_over_the_top_at_300_°C_per_s": "6.0e+12", "log10_rate_constant_per_s": {"rev-vdW-DF2": [-8.8, -5.1, -2.4], "r²SCAN+rVV10": [-10.3, -6.3, -3.5], "optB88-vdW": [-8.4, -4.7, -2.1], "RPBE": [-7.0, -3.5, -1.1], "range": [3.3, 2.8, 2.4], "range_without_RPBE": [1.9, 1.6, 1.4]}}, "from_the_gas": {"about": "Of an ideal gas that is trapped at every collision, and then either leaves or takes this step, on 15 sites a nm².", "collisions_per_site_and_s_at_10_Pa": [15000.0, 14000.0, 13000.0], "log10_chance_per_collision": {"rev-vdW-DF2": [-10.1, -9.0, -8.2], "r²SCAN+rVV10": [-9.6, -8.6, -7.8], "optB88-vdW": [-10.4, -9.2, -8.4], "RPBE": [-18.6, -16.0, -14.1], "range": [9.0, 7.4, 6.3], "range_without_RPBE": [0.8, 0.6, 0.6]}}}, "in_rev-vdW-DF2": {"apart": {"C2H4*": "C to 1 Al and 1 Ti; C to 1 Al and 2 Ti; H to 1 Ti", "CH2*": "C to 2 Al and 2 Ti; H to 1 Ti"}, "along_the_path": {"before": {"eV_against_the_top_on_the_structures_mesh": -0.85, "parting_C1–C4_Å": 1.53, "bonded": "C to 1 Al (×2)"}, "top": {"eV_against_the_top_on_the_structures_mesh": 0.0, "parting_C1–C4_Å": 2.03, "bonded": "C to 1 Al and 2 Ti; H to 1 Ti; C to 2 Al"}, "after": {"eV_against_the_top_on_the_structures_mesh": -1.62, "parting_C1–C4_Å": 3.03, "bonded": "C to 2 Al and 2 Ti; H to 1 Ti; C to 2 Al"}}, "at_the_top": {"bonds_to_the_slab_Å": {"C1–Al(s)": [2.04], "C1–Ti(s)": [2.3, 2.48], "H2–Ti(s)": [2.01], "C4–Al(s)": [2.06, 2.1]}, "own_bonds_Å": {"C1–H2": 1.13, "C1–H3": 1.09, "C4–H5": 1.11, "C4–H6": 1.1}, "bader_charge_e": -1.86, "bader_charges_e": {"C1": -0.92, "H2": -0.03, "H3": 0.05, "C4": -1.03, "H5": 0.01, "H6": 0.05}, "work_function_eV": {"clean": 4.29, "with_it": 4.03}, "d_band_centre_of_the_bonded_atoms_when_clean_eV": 1.13, "largest_move_of_a_slab_atom_Å": 0.31, "wavenumbers_cm-1": "544i 201 288 338 434 453 493 615 783 838 931 1033 1334 1386 2505 2864 3000 3035", "structure_Å": "C1 0.00 0.00 0.71; H2 0.56 -0.99 0.77; H3 0.33 0.57 1.59; C4 -1.51 -1.10 1.52; H5 -2.34 -0.68 2.13; H6 -0.77 -1.48 2.24; Ti(s) 0.57 -1.08 -1.24; Ti(s) 0.37 1.58 -1.16; Al(s) -1.90 0.36 0.07; Al(s) -1.76 -2.56 0.09"}}, "notes": ["In RPBE the reactant lies above the free molecule at this structure, so that method's rates here mean little.", "No barrier was sought between the gas and its adsorbed state."], "run_times": ["a search for a fragment's poses with the learned potential PET-MAD (90 atoms): 173 s on 16 vCPUs (AMD EPYC).", "a search for a step's saddles with the learned potential PET-MAD (90 atoms): 318 s on 16 vCPUs (AMD EPYC).", "rev-vdW-DF2 search for a saddle and its ends in our DFT code, with the learned potential PET-MAD choosing the steps (90 atoms): 696 s on 16 vCPUs (AMD EPYC).", "rev-vdW-DF2 relaxation of a slab in our DFT code (84 atoms): 24 s on 16 vCPUs (AMD EPYC).", "rev-vdW-DF2 single point on a slab in our DFT code, with a search for lower electronic states, 3 runs (84 to 90 atoms): 22 to 819 s each on 16 vCPUs (AMD EPYC, Intel Xeon).", "r²SCAN+rVV10 single point on a slab in our DFT code, with a search for lower electronic states, 2 runs (84 to 90 atoms): 85 to 113 s each on 16 vCPUs (AMD EPYC).", "optB88-vdW single point on a slab in our DFT code, with a search for lower electronic states, 2 runs (84 to 90 atoms): 35 to 54 s each on 16 vCPUs (AMD EPYC).", "RPBE single point on a slab in our DFT code, with a search for lower electronic states, 2 runs (84 to 90 atoms): 26 to 36 s each on 16 vCPUs (AMD EPYC).", "searches for saddles and their ends with a learned potential, and not DFT (90 atoms): 21 s on one shared H100.", "rev-vdW-DF2 force constants of an adsorbate by finite differences in our DFT code (90 atoms): 412 s on 16 vCPUs (AMD EPYC)."]}